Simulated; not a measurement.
{"formula": "Ba3GeO", "space_group": "I4/mcm", "property": "refractive index and optical absorption", "method": {"name": "r²SCAN+rVV10 by independent particles, moved to HSE06's gap, without excitons, local fields, phonons or spin–orbit coupling", "program": "dft", "known_error": "In our tests on 54 crystals with direct gaps over 1.2 eV, it missed the refractive index measured below the gap by 3% on average, while Abbe numbers were about a quarter too high, and absorption near the edge was often only half the measured."}, "caution": "The crystal's structure or ground state is in some doubt; see the notes after the results.", "structure": {"cell": {"a": 7.524, "c": 10.747}, "sites": [["Ba", "4a", 0, 0, 0.25], ["Ba", "8h", 0.1987, 0.6987, 0], ["Ge", "4b", 0, 0.5, 0.25], ["O", "4c", 0, 0, 0]], "relaxed_in": "r²SCAN+rVV10", "starting_structure": "a calculated one from the Open Quantum Materials Database"}, "values": {"refractive_index_at_long_wavelengths": 4.23, "electronic_permittivity": 17.9, "refractive_index_at_589_nm": 3.32, "refractive_index_at_589_nm_by_polarisation": {"across c": 3.3, "along c": 3.35}, "birefringence_at_long_wavelengths": 0.659, "birefringence_at_589_nm": 0.049, "abbe_number": null, "onset_of_direct_absorption_at_1_per_μm_eV": 0.33, "onset_above_band_gap_eV": 0.02, "onset_of_direct_absorption_at_10_per_μm_eV": 0.98, "direct_absorption_at_589_nm_per_μm": 41, "efficiency_of_an_ideal_solar_cell_0.5_μm_thick_by_direct_absorption_percent": 5.7}, "ground_state": {"method": "r²SCAN+rVV10", "program": "dft", "energy_above_hull_meV_per_atom": 9, "magnetic_order": "none"}, "notes_on_the_results": {"notes": ["Every transition is moved up by 0.14 eV, which makes the least direct gap 0.32 eV, as in HSE06. That is also its band gap.", "The transition across r²SCAN+rVV10's least direct gap, at Γ, is allowed: its Kane energy 2|p|²/m is 1.38 eV, as a mean over polarisations (0.00 across c and 4.1 along c). Another strong transition lies only 0.09 eV higher, and isn't counted.", "Some polarisation reaches 1 per μm at 0.32 eV, and at 0.40 eV all of them do, a spread of 0.09 eV. By axis, it is first reached at 0.40 eV across c and 0.32 eV along c.", "Up to 7 eV, the mean ε₂, smoothed, has a peak of 13 at 2.1 eV.", "Light of 589 nm lies above the direct gap, so the index there is the real part of a complex one, which we haven't tested and which can change fast with the wavelength. The mean index doesn't rise from 656 nm to 486, where it is 3.55 and 2.94, so it has no Abbe number.", "Sunlight (AM1.5G) offers 68.8 mA/cm² above the band gap of 0.32 eV, of which a film 500 nm thick on a mirror, with no reflection at its front, absorbs 68.2. With only the radiative loss of a perfect absorber with that gap, a film's efficiency would be 5.7%.", "The onsets share the error of HSE06's gap. In our tests on 27 semiconductors to which it gave under 1 eV, HSE06 missed the measured gap by 0.2 eV on average.", "The remaining notes are on the crystal's structure and ground state.", "The crystal lies 9 meV per atom above another structure of this formula, one from the Materials Project in space group Pnma.", "In r²SCAN+rVV10, a gap as narrow as this crystal's is often half the real one, or less."]}, "run_times": {"this_property": ["HSE06 single point with band energies, 2 runs (10 atoms, 75 k-points): 22 s (bands at 1 k-point) and 29 s (bands at 3 k-points) on 16 vCPUs (AMD EPYC).", "r²SCAN+rVV10 single point with independent-particle optics, 2 runs (10 atoms, 5×5×5 k-mesh): 23 s (1 k-point for the optics, 44 empty bands) and 13 min (84 empty bands) on 4 vCPUs (AMD EPYC).", "Together these used 69 vCPU-minutes."]}}